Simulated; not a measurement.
{"formula": "Mn5O8", "space_group": "C2/m", "property": "relaxed structure and formation energy", "method": {"name": "r²SCAN+U (U = 1.7 eV on Mn)", "program": "dft", "known_error": "On oxides and halides with a U in our tests, it missed measured formation enthalpies by 0.03 eV per atom and volumes by 1% on average. Its competing phases and elements may have used any of our builds. Put on one zero, their energies agreed within 0.13 meV per atom in nine of ten, but about one magnetic run in fifty ended in another state."}, "notes": ["A learned potential took the relaxation's first steps, and DFT finished it. No distortion of lower symmetry was looked for, except any that an order of spins or orbitals brings, so the crystal may be unstable against one.", "The hull is built from a list of measured and predicted phases of these elements, in the same method. Most of those were relaxed by a learned potential and then loosely by DFT, which in a few left the potential's cell as it was.", "The energies of the metals with a U, and of O₂, F₂ and Cl₂, each have a shift that is fitted to measured formation enthalpies.", "A label such as Mn1 counts that element's sites, in the structure's order.", "A crystal with this formula and space group has been made, but this one began from another, predicted structure, and needn't have the same arrangement of atoms.", "The formation energy is relative to Mn's fitted energy and O₂'s fitted energy.", "In our tests on oxides of divalent Mn or Ni, the gap in r²SCAN with a U was mostly too narrow, by up to 1.8 eV.", "r²SCAN+U can choose the wrong magnetic order, or give one to a crystal that really has none."], "caution": "Some of these results are doubtful; see the notes after them.", "structure": {"cell": {"a": 10.325, "b": 5.673, "c": 7.032, "beta": 131.13}, "sites": [["Mn", "2a", 0, 0, 0], ["Mn", "4h", 0, 0.2517, 0.5], ["Mn", "4i", 0.2667, 0, 0.0037], ["O", "4i", 0.0203, 0, 0.7024], ["O", "4i", 0.4942, 0, 0.3103], ["O", "8j", 0.2126, 0.2346, 0.1388]], "relaxed_in": "r²SCAN+U (U = 1.7 eV on Mn)", "before_relaxation": {"source": "a calculated one from the Alexandria database", "space_group": "C2/m", "cell": {"a": 10.504, "b": 5.806, "c": 7.219, "beta": 131.85}, "sites": [["Mn", "2a", 0, 0, 0], ["Mn", "4h", 0, 0.2522, 0.5], ["Mn", "4i", 0.2679, 0, 0.0036], ["O", "4i", 0.0191, 0, 0.7001], ["O", "4i", 0.4976, 0, 0.315], ["O", "8j", 0.2113, 0.2328, 0.1362]]}}, "values": {"formation_energy_eV_per_atom": -1.915, "energy_above_hull_meV_per_atom": 61, "band_gap_eV": 1.35, "gap_is_direct": false, "least_direct_gap_eV": 1.75, "density_g_per_cm3": 4.31, "volume_Å3_per_atom": 11.93, "magnetic_order": "ferrimagnetic", "kind_of_order_is_decided_in_this_method": true, "net_moment_μB_per_formula_unit": 9.0, "dimensions_of_bonding": 3, "is_polar": false, "nearest_neighbours_Å": {"Mn–O": 1.87}, "neighbours": {"Mn1": "6 O (4 at 2.17 and 2 at 2.24 Å)", "Mn2": "6 O (2 at 1.91, 2 at 1.93 and 2 at 2.31 Å) [MnO₆ octahedron, uneven bonds, angles 77 to 106°]", "Mn3": "6 O at 1.87 to 1.97 Å [MnO₆ octahedron, angles 83 to 105°]", "O1": "4 Mn (2 at 1.93, 1 at 1.97 and 1 at 2.24 Å)", "O2": "3 Mn (1 at 1.87 and 2 at 1.91 Å)", "O3": "4 Mn (2 at 1.90 to 1.92 and 2 at 2.17 to 2.31 Å, the nearest two 97° apart)"}, "shortest_distances_of_other_pairs_Å": {"Mn–Mn": 2.74}, "lowest_mixture_of_other_formulas": [{"formula": "Mn2O3", "space_group": "Pbca", "share_of_atoms": 0.769, "formation_energy_eV_per_atom": -2.018, "structure_is_from": "the Materials Project"}, {"formula": "MnO2", "space_group": "P4_2/mnm", "share_of_atoms": 0.231, "formation_energy_eV_per_atom": -1.836, "structure_is_from": "the Materials Project"}], "energy_above_that_mixture_meV_per_atom": 61}, "measured": ["Measured: density 4.85 g/cm³ (monoclinic, 293 K).", "Measured: volume 10.42 Å³/atom (diffraction)."], "notes_on_the_results": {"notes": ["Through its 6 O, Mn1 shares faces with 2 Mn, and corners with 12 Mn (Mn–O–Mn 131 to 135°). Through its 6 O, Mn2 shares edges with 6 Mn, and corners with 4 Mn (Mn–O–Mn 131 to 135°). Through its 6 O, Mn3 shares a face with 1 Mn, edges with 6 Mn, and corners with 2 Mn (Mn–O–Mn 133°).", "Another structure of this formula, a measured one (COD 1514100) in space group C2/m too but with its atoms arranged differently, lies 61 meV per atom below the crystal. That structure has a formation energy of −1.976 eV per atom and 10.5 Å³ per atom, and is listed with 13 atoms in its primitive cell. On its own mesh of k-points, that structure's gap is 1.6 eV in r²SCAN+U (a full calculation may find another magnetic order, and a gap that differs by about 1 eV).", "Occupations of the d shells' natural orbitals, out of 1 for each spin, with U = 1.7 eV on Mn: Mn1, majority 1.00 × 2, 0.98 × 2, 0.97 and minority 0.10, 0.08, 0.04, 0.02 × 2; Mn2, majority 1.00, 0.99 × 2, 0.98, 0.47 and minority 0.26, 0.14, 0.09, 0.06, 0.05; Mn3, majority 0.99 × 3, 0.51, 0.49 and minority 0.34, 0.31, 0.13, 0.12 × 2.", "The electrons with a U may settle in several states, and this is the lowest that a search found in this cell.", "The band gap runs from the top of the valence bands at the zone-boundary point k = (0.5, 0.5, −0.5) in the minority spin to the bottom of the conduction bands at the zone-boundary point k = (1, 0, 0) in the other. The least direct gap within one spin lies at a point near k = (1, 0.2, −0.5). Here k is in the reciprocal axes of the conventional cell."]}, "run_times": {"relaxation_and_ground_state": ["The learned potential PET-OMat, first guess at the structure, which DFT may not use (13 atoms): 15 s on 4 vCPUs (AMD EPYC).", "r²SCAN+U single point, 14 runs (13 atoms, spin-polarised): from 9 s (32 k-points, light settings) to 29 s (5×5×5 k-mesh, light settings) on 4 vCPUs (AMD EPYC), summing to 4.5 min.", "r²SCAN+U single point, 23 runs (spin-polarised): from 8 s (13 atoms, 144 k-points, light settings) to 37 s (26 atoms, 128 k-points) on 16 vCPUs (AMD EPYC), summing to 5.1 min.", "r²SCAN+U search for the lowest filling of the orbitals, 2 runs (13 atoms, 18 k-points, spin-polarised, light settings): 11 to 19 s each on 4 vCPUs (AMD EPYC).", "r²SCAN+U relaxation, 3 runs (spin-polarised): from 13 s (13 atoms, 4×4×4 k-mesh, 7 steps) to 26 s (26 atoms, 32 k-points, 8 steps) on 16 vCPUs (AMD EPYC), summing to 58 s.", "r²SCAN+U single point with band energies, 2 runs (13 atoms, 256 k-points, spin-polarised): 14 s (bands at 21 k-points) and 19 s (bands at 106 k-points) on 16 vCPUs (AMD EPYC).", "Together these used 2.1 vCPU-hours."]}}